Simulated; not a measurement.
{"formula": "NaPrTe2", "space_group": "Fd-3m", "property": "point defect", "of": {"defect": "Na on Pr's site"}, "method": {"name": "r²SCAN+rVV10 supercell at one k-point, searched from several starting structures in PBEsol, corrected for its size, and set against HSE06's band edges", "program": "VASP 6.6.1, with our DFT code for the band edges and the permittivity, and pydefect 0.10.1 for the correction", "known_error": "This sort of defect wasn't checked systematically, but donors' levels deeper than 0.1 eV were 0.4 eV from measured ones on average, and anion vacancies' 0.6 eV, and localised holes were up to 0.8 eV too deep; formation energies were 0.5 eV off for Schottky and Frenkel pairs, nearly all in halides, and a like calculation of neutral oxygen vacancies was 0.8 eV off."}, "notes": ["Charges from 0 to −2 were calculated, in a supercell of 64 atoms whose images lie 12.9 Å apart. There, at one mean-value k-point, away from Γ, VASP relaxed nine defect structures with PBEsol, and then, with r²SCAN+rVV10, the best at each charge that the defect held. A relaxation stops, often at its first step in the second functional, once it is predicted to gain under 4 meV more in the first or 8 meV in the second, and that gain is counted. One that runs out of steps may have up to 50 meV left. The size correction (after Kumagai and Oba) uses a static permittivity of 15.7.", "The remaining notes are on the crystal's structure and ground state.", "Pr is calculated as trivalent, with its 4f electrons held in the core, so their moment and levels are left out. Its PAW file is pslibrary's, regenerated with an added f projector that was set by agreement with VASP.", "The gap in r²SCAN+rVV10 is typically 20 to 30% too narrow, by our tests.", "With spin–orbit coupling a gap in r²SCAN+rVV10 is usually too narrow, so it needn't be nearer the real one than the gap without.", "The ground state's values with spin–orbit coupling are our DFT code's without it, plus the changes that VASP finds in r²SCAN, since our DFT code can't add it with our PAW files that hold 4f electrons in the core."], "caution": "Some of these results are doubtful; see the notes after them.", "structure": {"origin_choice": 2, "cell": {"a": 12.869}, "sites": [["Na", "16c", 0, 0, 0], ["Pr", "16d", 0.5, 0.5, 0.5], ["Te", "32e", 0.2516, 0.2516, 0.2516]], "relaxed_in": "r²SCAN+rVV10", "starting_structure": "a measured one from the Crystallography Open Database"}, "values": {"host_band_gap_eV": 1.62, "stable_charges": [0, -1, -2], "further_charges_may_be_stable": true, "transition_levels": [{"charges": "0/-1", "above_valence_band_eV": null, "below_conduction_band_eV": null}, {"charges": "-1/-2", "above_valence_band_eV": 0.35, "below_conduction_band_eV": 1.27}], "formation_energy_with_fermi_level_at_valence_band_top_eV": {"0": 1.63, "-1": 1.76, "-2": 2.12}, "formation_energy_with_fermi_level_in_mid_gap_eV": 0.49, "growth_for_these_energies": {"favours_the_defect": "most", "chemical_potentials_from_elements_at_0_K_eV": {"Na": -1.61, "Pr": -4.51}, "in_equilibrium_with": ["solid Na₂Te from the Materials Project", "solid NaTe₃ from the Materials Project"]}, "opposite_growth": {"chemical_potentials_from_elements_at_0_K_eV": {"Na": -0.49, "Pr": -1.15}, "in_equilibrium_with": ["solid Na₃Pr₅Te₈ from Alexandria"], "adds_to_formation_energy_eV": 2.24}, "unpaired_electrons_outside_4f_shells": {"0": 0, "-1": 1, "-2": 0}}, "ground_state": {"method": "r²SCAN+rVV10", "program": "our DFT code", "energy_above_hull_meV_per_atom": 0, "magnetic_order_without_4f_moments": "none"}, "notes_on_the_results": {"notes": ["Aligned by the mean electrostatic potential, HSE06's valence-band top lies 0.22 eV below r²SCAN+rVV10's, and its conduction-band bottom 0.11 eV above r²SCAN+rVV10's, whose gap is 1.29 eV with the supercell's settings. These values leave out spin–orbit coupling, which narrows the ground state's gap by 0.29 eV. The 4f electrons of Pr are held in the core, so any band edge, level or trapping that they would bring is left out. Unless it is said below, a deep level stays put while those edges move, so its depth changes by that edge's shift.", "The level (0/−1) isn't settled, since if the localised hole comes out too deep, it comes out too near the valence band. The crossing (0/−2) doesn't depend on that, and lies 0.24 eV above the valence-band top. At the level (−1/−2) the hole is localised on a single Te (one with 4 Na and 2 Pr neighbours), though it is at the point of spreading. Its energy is taken from the orbital that it empties, in the distorted cell with that orbital filled, since r²SCAN would spread it out, and moves with the valence-band top from r²SCAN to HSE06. In our tests holes that spread this far over their neighbours came out 0.2 to 0.3 eV too deep in a cell of the usual size.", "At a charge of −2, it has 6 Te at 3.27 Å, where Pr had 6 Te at 3.20 Å. At a charge of 0, it has 6 Te at 2.98 to 3.36 Å, where Pr had 6 Te at 3.20 Å, and lies 0.6 Å off the site, and 2 Te atoms have moved 0.8 Å towards the defect's site, and two Te have formed a bond of 2.86 Å. At a charge of −1 the defect has the localised hole. 47% of its orbital is on one Te, with 12% on another Te, 4.4 Å away. The first Te's 2 bonds to Pr, of 3.13 Å, lengthen by 0.12 Å, and its 4 bonds to Na, of 3.17 to 3.27 Å, lengthen by between 0.10 and 0.21 Å.", "The following capture's numbers are only for information, and aren't settled, since the carrier is loosely trapped, and in GaN such a one's emission came out 0.8 eV too low. At a charge of −1 the defect can capture an electron from the conduction-band bottom, which frees 1.27 eV. The atoms then move, by 3.6 amu^½ Å in mass-weighted distance, and give 0.47 eV to phonons, so the emission peaks at 0.80 eV. Of that relaxation, 0.16 eV is the correction for the cell's size, mostly for the ions' polarisation beyond it. The motion and its forces are only those within the cell. By the forces that set off that motion, the phonons' mean energy is 17 meV, and so the Huang–Rhys factor is 27. That makes the band 0.21 eV wide at half its height in the cold, and 0.37 eV at 300 K. The two states' parabolas cross 0.34 eV up, which is the classical barrier to capture without light. Any error in HSE06's gap passes into these energies.", "No run was made at a positive charge, since the search stops where PBEsol shows no level of the defect's own for more holes, so such a state isn't ruled out.", "These numbers aren't settled, and are only for information. Counted from the valence-band top, the runs put the level (0/−1) at 0.14 eV.", "With the Fermi level less than 0.57 eV below the conduction-band bottom its energy is below zero, so it would form until it had pushed the Fermi level back.", "The charge −1 is stable by only 0.11 eV, which is within this method's error, so it may not be stable at all. This Na has no valence electron left to give once the defect's charge is −2, so at 0 the further holes are on the host's atoms. Only the nearest neighbours are listed, so longer bonds may be left out.", "The remaining notes are on the crystal's structure and ground state.", "The ground state's band edges weren't searched for again with spin–orbit coupling, so its gap with that may be too wide."]}, "run_times": {"this_property": ["Our DFT code, r²SCAN single point, 2 runs (16 atoms): 5 s (16 k-points) and 10 s (4×4×4 k-mesh) on 4 vCPUs.", "Our DFT code, r²SCAN single point with band energies, 3 runs (16 atoms): from 9 s (16 k-points, bands at 2 k-points) to 35 s (16 k-points, bands at 22 k-points) on 4 vCPUs (Intel Xeon), summing to 59 s.", "Our DFT code, HSE06 single point (16 atoms, 3×3×3 k-mesh): 66 s on 16 vCPUs (Intel Xeon).", "Our DFT code, r²SCAN DFPT Γ-point phonons, permittivity and Born charges with their ground state (16 atoms, 4×4×4 k-mesh, 6×6×6 k-mesh for the field's response in a reduced basis): 2.1 min on one H100 GPU.", "pydefect, finite-size charge corrections, 13 runs: 2 to 4 s each on 4 vCPUs, summing to 29 s.", "Its runs, timed or not, include those on the perfect crystal, and any on an element, but not those behind its hull of competing phases."]}}